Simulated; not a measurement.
{"formula": "KNiPO4·H2O", "space_group": "Pmn2_1", "property": "altermagnetism and spin splitting", "method": {"name": "r²SCAN+U (U = 2.4 eV on Ni)", "program": "dft", "known_error": "Its classing of a given order agreed with a second analysis for all 137 antiferromagnets in our tests, so it is as sure as the calculated order and structure."}, "notes": ["These values belong to the calculated collinear order, which may well not be the real one, and another order would have others.", "The remaining notes are on the crystal's structure and ground state.", "In our tests on oxides of divalent Mn or Ni, the gap in r²SCAN with a U was mostly too narrow, by up to 1.8 eV.", "r²SCAN+U can choose the wrong magnetic order, or give one to a crystal that really has none."], "structure": {"cell": {"a": 5.544, "b": 8.208, "c": 4.723}, "sites": [["K", "2a", 0, 0.0459, 0], ["Ni", "2a", 0, 0.4837, 0.1341], ["H", "4b", 0.1403, 0.308, 0.5515], ["P", "2a", 0, 0.7104, 0.5596], ["O", "2a", 0, 0.2911, 0.4296], ["O", "2a", 0, 0.6814, 0.8792], ["O", "2a", 0, 0.8916, 0.4966], ["O", "4b", 0.2221, 0.6243, 0.4155]], "relaxed_in": "r²SCAN+U (U = 2.4 eV on Ni)", "starting_structure": "a calculated one from the Materials Project"}, "values": {"is_altermagnet": false, "largest_spin_moment_within_a_sphere_μB": 1.72, "best_other_order_less_best_altermagnet_meV_per_magnetic_atom": -1.1}, "ground_state": {"method": "r²SCAN+U", "program": "dft", "energy_above_hull_meV_per_atom": 0, "magnetic_order": "antiferromagnetic"}, "notes_on_the_results": {"notes": ["In the calculated order, spins are opposed in half of the Ni–Ni pairs at 3.65 Å and in none at 4.72 Å. The real crystal's pattern can be another.", "It isn't an altermagnet, since a translation takes one spin's atoms to the other's, which makes the two spins' bands the same at every k-point. Of the orders that were searched, the best altermagnet lies 1.1 meV per Ni higher. That compares the best order of each sort on the structure and k-points of the search's rougher runs, and so leaves out what each gains by relaxing."]}}